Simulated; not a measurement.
{"formula": "PdSO4", "space_group": "P4_2/m", "property": "effective masses", "method": {"name": "r²SCAN without spin–orbit coupling or phonons, as the bare bands' conductivity masses, averaged over each edge's carriers at 300 K", "program": "The DFT code and BoltzTraP2 26.3.1"}, "notes": ["A carrier's mass is the harmonic mean over directions.", "The distance to the next band is the least at one k-point, among the states within 0.1 eV of the edge.", "The remaining notes are on the crystal's structure and ground state.", "In our tests on compounds of Rh, Ir, Pd, Pt or Au with oxygen or a halogen, the gap in r²SCAN was typically 30 to 50% narrower than HSE06's, which may itself be too wide."], "caution": "Some of these results are doubtful; see the notes after them.", "structure": {"cell": {"a": 4.302, "c": 8.877}, "sites": [["Pd", "2c", 0, 0.5, 0], ["S", "2e", 0, 0, 0.25], ["O", "8k", 0.1872, 0.217, 0.1569]], "relaxed_in": "r²SCAN", "starting_structure": "a calculated one from the Open Quantum Materials Database"}, "values": {"electron_mass_mₑ": 9.3, "electron_masses_by_direction_mₑ": {"in the ab plane": 12, "along c": 6.6}, "electron_density_of_states_mass_mₑ": 12, "effective_density_of_conduction_states_at_300_K_per_cm3": 1e+21, "conduction_bottom_at": "Z", "distance_to_the_next_conduction_band_eV": 0.0, "hole_mass_mₑ": 3.7, "hole_masses_by_direction_mₑ": {"in the ab plane": 3.3, "along c": 4.8}, "hole_density_of_states_mass_mₑ": 5.9, "effective_density_of_valence_states_at_300_K_per_cm3": 3.6e+20, "valence_top_at": "M", "distance_to_the_next_valence_band_eV": 0.0}, "ground_state": {"method": "r²SCAN", "program": "dft", "energy_above_hull_meV_per_atom": 0, "magnetic_order": "none"}, "notes_on_the_results": {"notes": ["Two bands meet at the conduction bottom.", "Two bands meet at the valence top.", "The gap of these bands, 1.90 eV, is well under HSE06's with spin–orbit coupling, 3.56, so their edges may be other states than the real ones, or have other shapes."], "on_the_method": {"known_error": "We have no test on bands as narrow as its electrons' and holes', whose masses depend strongly on the functional, and whose real carriers often hop as small polarons."}}, "run_times": {"this_property": ["r²SCAN single point with band energies, 2 runs (12 atoms, 64 k-points): 6 s (bands at 53 k-points) and 11 s (bands at 52 k-points) on 4 vCPUs (AMD EPYC).", "r²SCAN single point with band energies, 3 runs (12 atoms, 64 k-points): from 12 s (bands at 284 k-points) to 14 s (bands at 320 k-points) on 16 vCPUs (AMD EPYC), summing to 39 s.", "BoltzTraP2, band interpolation and Boltzmann transport (12 atoms, 5 bands, 349 irreducible k-points): 4 s on 4 vCPUs (AMD EPYC).", "Together these used 12 vCPU-minutes."]}}